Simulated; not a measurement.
{"formula": "Ti4ON3", "space_group": "Pm-3m", "property": "phonon spectrum", "method": {"name": "harmonic phonons by finite displacements in r²SCAN", "program": "The DFT code for the forces and phonopy 4.13 for the interpolation, with our own scripts for the force constants and sums", "known_error": "In our tests on crystals that r²SCAN makes metals without moments, the entropy at 298 K was typically 2% from the measured one and at worst 13% too low (13 crystals), the highest optical frequency at Γ, without any longitudinal shift, typically 4% and at worst 14% (14), and the zone's boundary wasn't tested."}, "notes": ["The force constants are from frozen waves at 5 distinct wavevectors, on a superlattice that is at least 11 Å across.", "The electrons are smeared by 0.15 eV, which weakens any anomaly that comes from the Fermi surface.", "The sums over the modes are given whether or not the crystal survives to each temperature, and leave out anharmonicity, thermal expansion and the electrons' part.", "The k-points can move a metal's low modes far: in our tests a denser mesh raised one by half in one metal, and made a large imaginary one real in another.", "An instability that the Fermi surface causes between the calculated wavevectors could be missed, as could a weak one to a uniform strain.", "The Debye temperature is that of a Debye spectrum with the same mean frequency, and can lie far from the usual one, which rests on the sound waves.", "The dispersion's lines are in the reciprocal axes of the conventional cell, and run from Γ up to the wave that doubles the primitive cell. A point with * is interpolated, which is least sure for the lowest branches, and can make a real mode imaginary."], "values": {"has_imaginary_modes": false, "highest_frequency_cm-1": 585, "optical_frequencies_at_gamma_cm-1": [180, 180, 180, 230, 230, 230, 273, 273, 273, 467, 467, 467, 517, 517, 517, 532, 532, 532, 558, 558, 558], "frequencies_at_zone_boundary_cm-1": {"R": [137, 137, 137, 171, 194, 194, 194, 202, 202, 227, 227, 227, 474, 474, 474, 510, 510, 510, 534, 534, 562, 562, 562, 585], "M": [150, 155, 155, 181, 202, 214, 222, 229, 229, 238, 238, 249, 444, 488, 488, 506, 506, 514, 529, 530, 530, 534, 567, 571], "X": [172, 172, 178, 178, 201, 207, 219, 219, 236, 252, 273, 273, 454, 454, 509, 512, 512, 523, 523, 539, 539, 540, 541, 555]}, "dispersion_cm-1": {"(ζ, 0, 0)": {"ζ = 0": [0, 0, 0, 180, 180, 180, 230, 230, 230, 273, 273, 273, 467, 467, 467, 517, 517, 517, 532, 532, 532, 558, 558, 558], "ζ = 1/8*": [68, 68, 98, 172, 176, 176, 223, 232, 232, 264, 274, 274, 465, 465, 478, 518, 518, 523, 532, 532, 535, 555, 555, 560], "ζ = 1/4*": [122, 122, 167, 167, 169, 182, 209, 234, 234, 241, 276, 276, 460, 460, 497, 517, 517, 530, 530, 534, 540, 549, 549, 562], "ζ = 3/8*": [158, 158, 170, 170, 199, 202, 222, 226, 226, 238, 276, 276, 456, 456, 507, 514, 514, 525, 525, 540, 541, 542, 542, 559], "ζ = 1/2": [172, 172, 178, 178, 201, 207, 219, 219, 236, 252, 273, 273, 454, 454, 509, 512, 512, 523, 523, 539, 539, 540, 541, 555]}, "(ζ, ζ, 0)": {"ζ = 0": [0, 0, 0, 180, 180, 180, 230, 230, 230, 273, 273, 273, 467, 467, 467, 517, 517, 517, 532, 532, 532, 558, 558, 558], "ζ = 1/8*": [82, 96, 141, 165, 167, 173, 222, 226, 234, 262, 267, 274, 463, 474, 477, 518, 522, 525, 531, 534, 537, 552, 556, 560], "ζ = 1/4*": [139, 140, 158, 162, 175, 200, 201, 233, 239, 246, 249, 272, 453, 484, 491, 517, 526, 527, 535, 536, 538, 549, 552, 564], "ζ = 3/8*": [152, 159, 168, 179, 179, 194, 215, 220, 234, 238, 254, 260, 446, 489, 492, 510, 513, 522, 527, 533, 533, 544, 562, 568], "ζ = 1/2": [150, 155, 155, 181, 202, 214, 222, 229, 229, 238, 238, 249, 444, 488, 488, 506, 506, 514, 529, 530, 530, 534, 567, 571]}, "(ζ, ζ, ζ)": {"ζ = 0": [0, 0, 0, 180, 180, 180, 230, 230, 230, 273, 273, 273, 467, 467, 467, 517, 517, 517, 532, 532, 532, 558, 558, 558], "ζ = 1/8*": [104, 104, 158, 162, 162, 174, 222, 228, 228, 258, 268, 268, 471, 471, 476, 523, 523, 526, 532, 537, 537, 553, 553, 559], "ζ = 1/4": [100, 133, 133, 172, 172, 203, 205, 205, 227, 255, 255, 270, 476, 476, 485, 527, 527, 528, 542, 542, 542, 551, 551, 567], "ζ = 3/8*": [115, 143, 143, 183, 183, 190, 192, 196, 196, 234, 234, 255, 476, 476, 480, 518, 518, 518, 538, 538, 557, 558, 558, 579], "ζ = 1/2": [137, 137, 137, 171, 194, 194, 194, 202, 202, 227, 227, 227, 474, 474, 474, 510, 510, 510, 534, 534, 562, 562, 562, 585]}}, "density_of_states": {"bin_width_cm-1": 40, "percent_of_modes": [0, 0, 1, 8, 16, 13, 11, 0, 0, 0, 0, 7, 12, 26, 5]}, "mean_frequency_cm-1": 361, "mean_frequency_by_element_cm-1": {"Ti": 224, "O": 443, "N": 517}, "debye_temperature_of_the_mean_frequency_K": 693, "widest_gap_cm-1": 167, "branch_groups": [{"branches": 12, "range_cm-1": [0, 277], "kinetic_energy_percent": {"Ti": 93}}, {"branches": 12, "range_cm-1": [444, 585], "kinetic_energy_percent": {"N": 70, "O": 22}}], "zero_point_energy_meV_per_atom": 67.2, "vibrational_free_energy_meV_per_atom": {"50 K": 67, "100 K": 66, "200 K": 59, "298 K": 45, "600 K": -36, "1000 K": -198}, "vibrational_entropy_J_per_K_mol_atoms": {"50 K": 0.4, "100 K": 3.3, "200 K": 10.7, "298 K": 17.5, "600 K": 32.5, "1000 K": 44.7}, "isochoric_heat_capacity_J_per_K_mol_atoms": {"50 K": 1.7, "100 K": 7.0, "200 K": 14.8, "298 K": 19.0, "600 K": 23.2, "1000 K": 24.3}, "isochoric_specific_heat_at_298_K_J_per_g_K": 0.611, "mean_on_site_force_constant_N_per_m": {"Ti": 164, "O": 194, "N": 227}, "rms_displacement_along_one_axis_at_298_K_Å": {"Ti": 0.065, "O": 0.067, "N": 0.059}, "rms_displacement_along_one_axis_at_0_K_Å": {"Ti": 0.042, "O": 0.052, "N": 0.05}}, "structure": {"cell": {"a": 4.238}, "sites": [["Ti", "1a", 0, 0, 0], ["Ti", "3c", 0, 0.5, 0.5], ["O", "1b", 0.5, 0.5, 0.5], ["N", "3d", 0.5, 0, 0]], "relaxed_in": "r²SCAN", "starting_structure": "an ordered model of a disordered alloy, made by putting other elements into a structure from the Materials Project or the Crystallography Open Database and relaxing it with the learned potential PET-OMat"}, "ground_state": {"method": "r²SCAN", "program": "dft", "energy_above_hull_meV_per_atom": 59, "magnetic_order": "none"}, "notes_on_the_results": {"notes": ["The zone's boundary is listed only where a wave doubles the cell. The softest mode there has 100% of its kinetic energy on Ti. Ti moves furthest."]}, "run_times": {"this_property": ["r²SCAN single point (8 atoms, 12×12×12 k-mesh): 8 s on 4 vCPUs (AMD EPYC).", "r²SCAN single point, 13 runs: from 23 s (8 atoms, 12×12×12 k-mesh) to 3.6 min (32 atoms, 432 k-points) on 16 vCPUs (AMD EPYC), summing to 17 min.", "phonopy, phonon spectrum and thermal properties from given force constants (8 atoms): 2 s on 4 vCPUs (AMD EPYC).", "phonopy, phonon density of states from given force constants (8 atoms): 2 s on 4 vCPUs (Intel Xeon).", "phonopy, phonon dispersion from given force constants (8 atoms): 2 s on 4 vCPUs (Intel Xeon).", "Together these used 4.6 vCPU-hours."]}}